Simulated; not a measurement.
{"formula": "SrCaZnP2", "space_group": "Cmc2_1", "property": "Seebeck coefficient against doping and temperature", "of": {"carriers": "electrons"}, "method": {"name": "Boltzmann equation at a constant relaxation time, on r²SCAN's bands with spin–orbit coupling", "program": "The DFT code and BoltzTraP2 26.3.1", "known_error": "In our tests on 18 doped crystals with gaps under 1 eV in r²SCAN, it missed 76 measured coefficients by 24 μV/K in the median, and nine in ten by under 100. Our checks add no k-points between the lines that a note describes, so a value can occasionally be off by several times what they show, above all where many bands cross near an edge, as in a supercell."}, "notes": ["The undoped values hang on the gap, and the coefficient above all on the assumption that electrons and holes have the same relaxation time. At 300 K they hold only for a perfect crystal, since a real one's defects can outnumber so few carriers.", "Each mass is that of one parabolic band with as many electrons and the same conductivity or Seebeck coefficient. Those are of the electrons alone, and count the undoped crystal's own among them.", "While one sign of carrier conducts, the coefficient depends on how the relaxation time changes with energy, and not on its length. The second set of values has scattering in proportion to the density of states, which in doped crystals missed measurements by more, nearly always falling short, and sometimes had the wrong sign.", "The highest power factor is sought among the dopings of 10¹⁷ to 10²¹ per cm³ that give the coefficient the carriers' own sign, and leave the Fermi level within 0.5 eV of the gap.", "Doping only moves the Fermi level in the static crystal's bands, which is crude at 10²¹ per cm³. Phonon drag and polarons are left out, and whether the crystal can be so doped or so heated isn't calculated."], "caution": "Some of these results are doubtful; see the notes after them.", "values": {"net_doping_per_cm3": [1e+18, 1e+19, 1e+20, 1e+21], "seebeck_coefficient_microvolt_per_K": {"300 K": [-507, -310, -118, -14], "600 K": [-524, -370, -174, -32], "900 K": [-92, -357, -209, -54]}, "seebeck_coefficient_with_scattering_by_density_of_states_microvolt_per_K": {"300 K": [-495, -298, -112, -6], "600 K": [-486, -361, -166, -11], "900 K": [-39, -334, -197, -18]}, "seebeck_coefficient_by_axis_microvolt_per_K": {"a": {"300 K": [-507, -309, -118, -14], "600 K": [-495, -370, -174, -34], "900 K": [51, -327, -209, -59]}, "b": {"300 K": [-500, -303, -114, -6], "600 K": [-420, -363, -168, -18], "900 K": [199, -260, -200, -44]}, "c": {"300 K": [-508, -310, -118, -14], "600 K": [-558, -371, -175, -30], "900 K": [-374, -392, -210, -49]}}, "conductivity_over_relaxation_time_1e18_per_ohm_m_s": {"300 K": [0.049, 0.49, 4.8, 35], "600 K": [0.05, 0.47, 4.6, 35], "900 K": [0.2, 0.49, 4.4, 35]}, "conductivity_over_relaxation_time_by_axis_1e18_per_ohm_m_s": {"a": {"300 K": [0.067, 0.67, 6.5, 48], "600 K": [0.069, 0.64, 6.2, 48], "900 K": [0.36, 0.69, 6.0, 48]}, "b": {"300 K": [0.0049, 0.049, 0.46, 2.6], "600 K": [0.0051, 0.044, 0.43, 2.6], "900 K": [0.036, 0.049, 0.4, 2.6]}, "c": {"300 K": [0.075, 0.75, 7.4, 55], "600 K": [0.075, 0.72, 7.1, 54], "900 K": [0.22, 0.73, 6.8, 53]}}, "undoped_seebeck_coefficient_microvolt_per_K": {"300 K": 136, "600 K": 41, "900 K": 8}, "undoped_seebeck_coefficient_with_scattering_by_density_of_states_microvolt_per_K": {"300 K": 608, "600 K": 196, "900 K": 51}, "undoped_seebeck_coefficient_by_axis_microvolt_per_K": {"a": {"300 K": 430, "600 K": 218, "900 K": 148}, "b": {"300 K": 761, "600 K": 403, "900 K": 270}, "c": {"300 K": -715, "600 K": -428, "900 K": -326}}, "undoped_conductivity_over_relaxation_time_1e18_per_ohm_m_s": {"300 K": 2e-05, "600 K": 0.017, "900 K": 0.2}, "undoped_conductivity_over_relaxation_time_by_axis_1e18_per_ohm_m_s": {"a": {"300 K": 3.7e-05, "600 K": 0.032, "900 K": 0.37}, "b": {"300 K": 5e-06, "600 K": 0.004, "900 K": 0.041}, "c": {"300 K": 1.7e-05, "600 K": 0.015, "900 K": 0.19}}, "undoped_carriers_of_each_sign_per_cm3": {"300 K": 170000000000000.0, "600 K": 1.7e+17, "900 K": 2.2e+18}, "fermi_level_above_the_conduction_band_bottom_eV": {"300 K": [-0.09, -0.03, 0.06, 0.44], "600 K": [-0.23, -0.11, 0.03, 0.43], "900 K": [-0.31, -0.2, 0.0, 0.42]}, "conductivity_mass_in_electron_masses": {"300 K": [0.57, 0.58, 0.59, 0.8], "600 K": [0.6, 0.6, 0.62, 0.8], "900 K": [0.63, 0.63, 0.64, 0.81]}, "seebeck_mass_in_electron_masses": {"300 K": [1.1, 1.1, 0.95, 0.46], "600 K": [0.9, 0.89, 0.83, 0.53], "900 K": [0.79, 0.79, 0.75, 0.6]}, "highest_power_factor_over_relaxation_time_1e10_W_per_m_K2_s": {"300 K": 7.3, "600 K": 14, "900 K": 20}, "doping_at_that_power_factor_per_cm3": {"300 K": 5e+19, "600 K": 1e+20, "900 K": 2e+20}, "seebeck_coefficient_at_that_power_factor_microvolt_per_K": {"300 K": -167, "600 K": -171, "900 K": -171}, "gap_of_these_bands_eV": 0.6}, "structure": {"cell": {"a": 4.075, "b": 16.369, "c": 7.348}, "sites": [["Sr", "4a", 0, 0.0315, 0], ["Ca", "4a", 0, 0.2065, 0.33], ["Zn", "4a", 0, 0.3789, 0.1061], ["P", "4a", 0, 0.171, 0.7285], ["P", "4a", 0, 0.4235, 0.7988]], "relaxed_in": "r²SCAN", "starting_structure": "a calculated one, made by putting other elements into a structure from the Materials Project or the Crystallography Open Database and relaxing it with the learned potential PET-OMat"}, "ground_state": {"method": "r²SCAN", "program": "dft", "energy_above_hull_meV_per_atom": 62, "magnetic_order": "none"}, "notes_on_the_results": {"notes": ["The undoped crystal's own electrons and holes change the coefficient by 10 μV/K or more up to 10¹⁸ per cm³ at 600 K and up to 10¹⁹ at 900 K, and the second set's often at heavier doping and lower temperature too. Those values hang on the gap, and on giving electrons and holes the same relaxation time. r²SCAN usually makes a gap too narrow. HSE06 gives these bands a gap of 0.99 eV.", "The bands have a gap of 0.60 eV, against a gap of 0.61 eV without spin–orbit coupling.", "Within 0.3 eV of their bottom, the conduction bands have minima at a point near k = (0.47, 0.99, 0) (2 valleys, in one spin–orbit branch) and at the zone-boundary point k = (0.5, 0.5, 0) (one valley, in one spin–orbit branch, 0.01 eV higher). Here k is in the reciprocal axes of the conventional cell. Valleys with a barrier of under 15 meV between them count as one. Where the coupling parts the spins, a valley that is named for a point may lie beside it. Where two bands cross, the interpolation can make the crossing look like a valley.", "The sums count the calculated bands' states within 1.2 eV of the band edges, with BoltzTraP2's limit on the Fermi function's argument (fd._FD_XMAX) set to 60. For the second set, our script finds the mean squared velocity at each energy in bins of 0.005 meV, on up to eight randomly shifted k-meshes.", "BoltzTraP2 interpolated the bands from 400 k-points that symmetry leaves distinct, and misses further points near the edges by about 1 meV. The crystal's lattice planes lie up to 8.2 Å apart, so each k-point near a band edge was put on a line of 12 across the zone, at right angles to those planes. As a check, the sums were repeated with lines of half as many, and with a Fourier series that is smoother from one line to the next, each time with other random shifts. That changes the given tables of Seebeck coefficients and conductivities by 1% or less, with a coefficient's size taken as at least 86 μV/K and at most 500.", "The values without an axis are for grains of all orientations side by side. It can conduct under 5% as well along b as it does at best, so the coefficient there is of little use, and a few carriers of the other sign can set it.", "The remaining notes are on the crystal's structure and ground state.", "The crystal lies 62 meV per atom above another structure of this formula, one from OQMD in space group Cmc2_1 too but with its atoms arranged differently.", "At its size, the gap in r²SCAN is typically 20 to 40% too narrow, by our tests, and can be under half the real one."]}, "run_times": {"this_property": ["r²SCAN+SOC single point with band energies, 3 runs (10 atoms, 80 k-points): from 38 s (bands at 40 k-points) to 48 s (bands at 112 k-points) on 16 vCPUs (Intel Xeon), summing to 2.2 min.", "r²SCAN+SOC single point with band energies (10 atoms, 80 k-points, bands at 183 k-points): 2.2 min on 16 vCPUs (Intel Xeon).", "BoltzTraP2, band interpolation and Boltzmann transport, 3 runs (10 atoms, 14 bands): from 11 s (300 irreducible k-points) to 12 s (400 irreducible k-points) on 4 vCPUs (Intel Xeon), summing to 34 s.", "BoltzTraP2, band interpolation and search for valleys (10 atoms, 14 bands, 223 irreducible k-points): 2 s on 4 vCPUs (AMD EPYC).", "Together these used 73 vCPU-minutes."]}}